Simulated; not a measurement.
{"formula": "CsBeF3", "space_group": "Pnma", "property": "Pockels effect", "method": {"name": "the symmetry of the structure as r²SCAN relaxed it, within 0.03 Å", "program": "dft", "known_error": "It is exact for that structure, but the relaxation can lose a weak distortion, and can't find one that the starting structure's symmetry forbids."}, "notes": ["The remaining notes are on the crystal's structure and ground state.", "The gap of a halide in r²SCAN is typically 25 to 35% too narrow, by our tests."], "structure": {"cell": {"a": 4.823, "b": 6.047, "c": 12.523}, "sites": [["Cs", "4c", 0.2337, 0.25, 0.105], ["Be", "4c", 0.319, 0.25, 0.8203], ["F", "4c", 0.1409, 0.25, 0.7135], ["F", "8d", 0.2368, 0.5392, 0.382]], "relaxed_in": "r²SCAN", "starting_structure": "a calculated one from the Materials Cloud three-dimensional crystals database, as copied in the data set Massive Atomic Diversity"}, "values": {"largest_r_pm_per_V": 0.0, "largest_n3r_pm_per_V": 0.0, "largest_n3r_over_the_permittivity_along_the_field_pm_per_V": 0.0}, "ground_state": {"method": "r²SCAN", "program": "dft", "energy_above_hull_meV_per_atom": 0, "magnetic_order": "none"}, "notes_on_the_results": {"notes": ["It is zero, since the crystal has an inversion centre.", "The remaining notes are on the crystal's structure and ground state.", "The crystal's relaxation began in space group P2_12_12_1 with 20 atoms in the primitive cell, and ended within 0.03 Å of the higher symmetry of space group Pnma."]}}